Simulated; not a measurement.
{"formula": "LaPdP", "space_group": "P6_3/mmc", "property": "surface energy and work function", "of": {"face": "(0 0 0 1)", "termination": "half a plane of La, with PdP at 2.00 Å beneath it as cut"}, "method": {"name": "r²SCAN on a slab", "program": "dft", "known_error": "In our r²SCAN tests, work functions were 0.2 eV too low on average and up to 0.7 (37 faces of 16 crystals), and five elements' mean surface energies within 21% of measurement; compounds' are untested."}, "notes": ["Those differ slightly, which adds to the error of any difference between the runs, and can by itself fail a check.", "The surface stress is rough: in our test on one face of a metal, it went from 0.8 to 1.9 N/m with the mesh and the thickness.", "The cut leaves half of one plane on each side, and a face that ends in a whole plane can have very different values.", "The cut breaks 18.9 La–P (3.18 Å), 18.9 La–Pd (3.18 Å) and 6.3 La–La (4.00 Å) bonds per nm², for the two new faces together.", "The slab is bare and stoichiometric. A learned potential (PET-OMat) chose its cut and starting positions, from which r²SCAN relaxed it. A reconstruction may have been missed, and no other thickness was tried."], "structure": {"cell": {"a": 4.277, "c": 8.005}, "sites": [["La", "2a", 0, 0, 0], ["Pd", "2c", "1/3", "2/3", 0.25], ["P", "2d", "1/3", "2/3", 0.75]], "relaxed_in": "r²SCAN", "starting_structure": "a calculated one from the Materials Project", "slab": {"atoms": 24, "thickness_A": 16.0, "surface_cell": {"a": 4.28, "b": 7.41, "gamma": 90.0}}}, "values": {"surface_energy_J_per_m2": 1.42, "work_function_eV": 2.18, "tensile_surface_stress_averaged_over_directions_N_per_m": 0.6, "outer_atoms_move_out_from_slab_middle_A": {"La": -0.37}}, "ground_state": {"method": "r²SCAN", "program": "dft", "energy_above_hull_meV_per_atom": 0, "magnetic_order": "none"}, "run_times": {"this_property": ["The learned potential PET-OMat, first guess at the structure, which DFT may not use (6 atoms): 8 s on 4 vCPUs (AMD EPYC).", "The learned potential PET-OMat, screening and relaxations of candidate slabs, 3 runs (at most 112 atoms): from 28 s (1 face) to 2.9 min (13 faces) on 16 vCPUs (AMD EPYC), summing to 4.0 min.", "r²SCAN relaxation in a fixed cell, 4 runs (cell with vacuum): from 34 s to 71 s (both of those: 24 atoms, 45 k-points, 5 steps) on 16 vCPUs (AMD EPYC), summing to 3.5 min.", "r²SCAN single point, 4 runs: from 29 s (12 atoms, 936 k-points) to 70 s (24 atoms, 91 k-points, cell with vacuum) on 16 vCPUs (AMD EPYC), summing to 2.7 min.", "r²SCAN single point, 2 runs (6 atoms): 86 s (1,638 k-points) and 95 s (1,560 k-points) on 4 vCPUs (AMD EPYC).", "r²SCAN single point (24 atoms, 104 k-points, cell with vacuum): 77 s on 16 vCPUs (AMD EPYC).", "Together these used 3.3 vCPU-hours.", "These runs were for 4 cuts of its faces together."]}}